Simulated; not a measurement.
{"formula": "Zr2V3Rh", "space_group": "R-3m", "property": "optical response and colour of a metal", "method": {"name": "r²SCAN", "program": "dft", "known_error": "In our tests on 21 metals, its reflectance near 633 nm missed the measured one by 4 percentage points in the median, but by 19 to 28 in copper, TiN and AuAl₂, and in an earlier test by 38 in VN."}, "notes": ["The spectrum is that of independent particles, without local fields or spin–orbit coupling. The free electrons' damping isn't calculated, but taken as 0.1 eV. The transitions between bands are smeared by 0.1 eV, and their lifetimes, which would smooth peaks and dips, are left out.", "A reflectance is a flat surface's at normal incidence, and the colour is that of its mirror reflection in daylight. They and ε are means over polarisations. The film is free-standing and has that mean ε, and the sunlight is AM1.5G. The sphere is far smaller than the wavelength, and a value for a range is a mean over photon energy.", "The lowest plasmon is taken as the first energy at which ε₁ rises through zero with an ε₂ under 2, or under 5 if that zero is sharp. The strongest peak of energy loss can lie far higher. Over 8 eV ε₁ often grazes zero, so the plasmon can be many eV wide, and another zero could have counted. Its energy hasn't been tested against measurement."], "values": {"unscreened_plasma_energy_of_free_electrons_eV": 2.98, "least_unscreened_plasma_energy_over_polarisations_eV": 2.85, "polarisation_of_plasmon_and_onset": "along c", "lowest_plasmon_eV": 9.32, "interband_onset_eV": null, "reflectance_percent": {"450 nm": 55, "550 nm": 64, "633 nm": 66, "650 nm": 67}, "permittivity_at_633_nm": {"ε1": -9.7, "ε2": 29}, "interband_ε2": {"0.5 eV": 86, "0.75 eV": 72, "1 eV": 49, "1.25 eV": 52, "1.5 eV": 54, "2 eV": 28, "3 eV": 18, "5 eV": 14}, "plasmonic_quality_−ε1/ε2_at_633_nm": 0.33, "colour_CIELAB": {"L*": 83, "a*": 0, "b*": 7, "C*": 7}, "sunlight_absorbed_by_an_opaque_piece_percent": 36, "daylight_through_a_10_nm_film_percent": 18, "width_of_hyperbolic_range_eV": 0.0, "absorption_of_a_small_sphere_in_water_um2_per_um3": {"400 to 700 nm": 13, "700 to 1350 nm": 2.8}, "mean_interband_ε2_from_800_to_2500_nm": 60}, "structure": {"cell": {"a": 5.177, "c": 12.784}, "sites": [["Zr", "6c", 0, 0, 0.3748], ["V", "9d", 0.5, 0, 0.5], ["Rh", "3a", 0, 0, 0]], "relaxed_in": "r²SCAN", "starting_structure": "a calculated one from the Alexandria database"}, "ground_state": {"method": "r²SCAN", "program": "dft", "energy_above_hull_meV_per_atom": 0, "magnetic_order": "none"}, "notes_on_the_results": {"notes": ["The free electrons' plasma energy is 2.98 eV (2.8 across c and 3.2 along c). The plasmon is given for light polarised along c, where the crystal conducts best. That polarisation's ε₁ first rises through zero at 0.27 eV, but with an ε₂ of 116 that is too damped to count as a plasmon. The lowest zero that is sharp, or has little loss, is the plasmon at 9.32 eV.", "Up to 8 eV, the mean ε₂ of the transitions between bands has local peaks of 88 at 0.5 eV and 14 at 5.0 eV. For light polarised along c, the ε₂ of the transitions between bands is already over 1 at 0.3 eV, the lowest energy that is looked at, so no onset is given. A clear window, in which it stays under 1 just above the plasmon, is looked for only where the plasmon lies under 5 eV.", "At 633 nm, depending on the polarisation, it reflects 64% across c and 69% along c, a contrast of 5 points.", "Between 0.5 and 5 eV, a small sphere of it in water absorbs with its most prominent peak at 4.60 eV, where its cross-section for each volume is 50 μm² per μm³ and ε is −4.8 + 9.1i for the polarisation that absorbs most. The sphere's plasmon needs ε₁ near −3.5 and a small ε₂.", "From 0.74 eV to 0.94 eV, ε₁ is negative for one polarisation and positive for another, and that is the widest of several such stretches. But to count as hyperbolic it has to be larger in size than ε₂ in both, and no such range is 0.05 eV wide. Within that stretch it comes nearest at 0.84 eV, where ε is 12 + 59i across c and −7.9 + 65i along c."]}, "run_times": {"this_property": ["r²SCAN single point with independent-particle optics (6 atoms, 9×9×9 k-mesh, 61 empty bands, k·p interpolation between the k-points): 15 min on 4 vCPUs (AMD EPYC)."]}}